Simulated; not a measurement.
{"formula": "Rb2NbI5Br", "space_group": "I4mm", "property": "effective masses", "method": {"name": "r²SCAN+rVV10 without spin–orbit coupling or phonons, as the bare bands' conductivity masses, averaged over each edge's carriers at 300 K", "program": "The DFT code and BoltzTraP2 26.3.1", "known_error": "We have no test on magnets or on bands as narrow as its holes', whose masses depend strongly on the functional, and whose real carriers often hop as small polarons."}, "notes": ["A carrier's mass is the harmonic mean over directions.", "The distance to the next band is the least at one k-point, among the states within 0.1 eV of the edge.", "The masses are averaged over magnetic domains.", "Spin–orbit coupling on its heavy atoms can change the masses markedly.", "The moments are held in their order, which a real crystal may have lost at 300 K. Another order, even of nearly the same energy, can halve or double a heavy mass.", "Values are capped at 50 mₑ. A heavier mass is only rough, and the interpolation's noise can make it far too light.", "The remaining notes are on the crystal's structure and ground state.", "Without a U, the gap in r²SCAN+rVV10 of a compound with moments on an open d shell can be several times too narrow.", "r²SCAN+rVV10 can choose the wrong magnetic order, or give one to a crystal that really has none."], "caution": "Some of these results are doubtful; see the notes after them.", "structure": {"cell": {"a": 8.384, "c": 10.107}, "sites": [["Rb", "4b", 0, 0.5, 0], ["Nb", "2a", 0, 0, 0.246], ["I", "2a", 0, 0, 0.5166], ["I", "8c", 0.2396, 0.2396, 0.2501], ["Br", "2a", 0, 0, -0.0025]], "relaxed_in": "r²SCAN+rVV10", "starting_structure": "a calculated one from the Alexandria database"}, "values": {"electron_mass_mₑ": 1.1, "electron_masses_by_direction_mₑ": {"in the ab plane": 1.4, "along c": 0.84}, "electron_density_of_states_mass_mₑ": 1.8, "effective_density_of_conduction_states_at_300_K_per_cm3": 6.2e+19, "distance_to_the_next_conduction_band_of_its_spin_eV": 0.06, "hole_mass_mₑ": 11, "hole_masses_by_direction_mₑ": {"in the ab plane": 7.5, "along c": "over 50"}, "hole_density_of_states_mass_mₑ": 7.4, "effective_density_of_valence_states_at_300_K_per_cm3": 5.1e+20, "distance_to_the_next_valence_band_of_its_spin_eV": 0.5}, "ground_state": {"method": "r²SCAN+rVV10", "program": "dft", "energy_above_hull_meV_per_atom": 4, "magnetic_order": "antiferromagnetic"}, "notes_on_the_results": {"notes": ["Holes: 7.55 mₑ in the ab plane and 56 along c, with a harmonic mean of 10.6. Their density-of-states mass, with all bands and valleys, is 7.43 mₑ. At the edge's own wavevector, the next band of its spin lies 0.57 eV lower. Among the states within 0.1 eV of the edge, that vertical distance falls to about 0.50 eV.", "The gap of these bands, 0.47 eV, is well under HSE06's, 1.42, so their edges may be other states than the real ones, or have other shapes.", "The magnetic cell is twice as large as the crystal's primitive cell. That folds the bands, so the next band can be the same one, brought from another wavevector."]}, "run_times": {"this_property": ["r²SCAN+rVV10 single point with band energies, 5 runs (18 atoms, 64 k-points, spin-polarised): from 36 s (bands at 18 k-points) to 4.8 min (bands at 320 k-points) on 16 vCPUs (Intel Xeon), summing to 16 min.", "BoltzTraP2, band interpolation and Boltzmann transport (18 atoms, 8 bands, 279 irreducible k-points): 4 s on 4 vCPUs (AMD EPYC).", "Together these used 4.2 vCPU-hours."]}}